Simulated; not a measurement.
{"formula": "ZrSnS3", "space_group": "Pnma", "property": "relaxed structure and ground state", "method": {"name": "rVV10", "program": "VASP 6.6.1", "in_general": "The crystal is relaxed with density functional theory in VASP, a plane-wave PAW code, using rVV10, a nonlocal van der Waals functional, with spin. DFT starts from a learned potential's guess (PET-MAD or PET-OMat) where that lies near the starting structure, and from the starting structure too where the guess goes far. A few collinear magnetic orders are tried wherever a moment survives, and the relaxation keeps the starting symmetry unless such an order lowers it. All this is at 0 K, for perfectly ordered crystals, without zero-point energy, spin–orbit coupling or a Hubbard U. VASP gives the energies, forces and stresses, and our own optimiser moves the atoms and the cell, with the stress corrected for the finite cutoff."}, "values": {"volume_Å3_per_atom": 24.51, "density_g_per_cm3": 4.15, "formation_energy_eV_per_atom": -1.201, "band_gap_eV": 1.0, "least_direct_gap_eV": 1.0, "magnetic_order": "none"}, "structure": {"cell": {"a": 9.359, "b": 3.783, "c": 13.842}, "sites": [["Zr", "4c", 0.1657, 0.25, 0.0465], ["Sn", "4c", 0.037, 0.25, 0.673], ["S", "4c", 0.0075, 0.25, 0.8921], ["S", "4c", 0.1695, 0.25, 0.4882], ["S", "4c", 0.2738, 0.25, 0.2165]], "relaxed_in": "rVV10", "starting_structure": "a measured one from the Crystallography Open Database", "before_relaxation": {"space_group": "Pnma", "cell": {"a": 9.188, "b": 3.717, "c": 13.839}, "sites": [["Zr", "4c", 0.1638, 0.25, 0.0495], ["Sn", "4c", 0.0367, 0.25, 0.6715], ["S", "4c", 0.0123, 0.25, 0.8924], ["S", "4c", 0.1682, 0.25, 0.4918], ["S", "4c", 0.2742, 0.25, 0.2166]]}}, "measured": ["Measured at 295 K: a = 9.188 Å, b = 3.717 Å and c = 13.839 Å (Meetsma et al., Acta Crystallographica C, 1993; COD 2001131). The relaxed volume is 3.7% larger. In the measured cell, the relaxed fractional coordinates put every atom within 0.06 Å of its measured place."], "notes_on_the_results": {"notes": ["Relaxed ZrSnS₃: space group Pnma, 20 atoms in the primitive cell, 24.51 Å³ per atom, 4.15 g/cm³", "Neighbours: Zr has 6 S at 2.56 to 2.63 Å [ZrS₆ octahedron, angles 85 to 95°]. Sn has 4 S (2 at 2.66, 1 at 2.84 and 1 at 3.05 Å) [SnS₄, all to one side, with angles of 80, 85, 91 and 159°; 2 more S at 3.51 Å]. S1 has 3 Zr (1 at 2.60 and 2 at 2.63 Å) and 1 Sn at 3.05 Å. S2 has 2 Zr at 2.57 Å (95° apart) and 1 Sn at 2.84 Å. S3 has 1 Zr at 2.56 Å and 2 Sn at 2.66 Å. The shortest Zr–Zr distance is 3.78 Å, Sn–Sn 3.78 Å and Zr–Sn 3.79 Å.", "DFT ends in this structure both from the starting structure and from a learned potential's guess.", "Formation energy: −1.201 eV per atom, from hcp Zr (space group P6_3/mmc), grey Sn (space group Fd-3m) and orthorhombic S₈ (space group Fddd).", "Magnetism: no moments survive from a start with parallel spins.", "Band gap (rVV10): 1.00 eV, direct, at a point near k = (0.13, 0, 0). Here k is in the reciprocal axes of the conventional cell."]}, "run_times": {"this_calculation": ["VASP, rVV10 single point, 2 runs (20 atoms, 12 k-points, spin-polarised, light settings): 70 s to 2.4 min each on 32 vCPUs (AMD EPYC).", "The learned potential PET-OMat, finite-difference Hessian to precondition DFT's relaxation, 3 runs (20 atoms): 10 to 12 s each on 4 vCPUs (AMD EPYC), summing to 33 s.", "VASP, rVV10 relaxation, 3 runs (20 atoms): from 4.7 min (12 k-points, 5 steps) to 7.8 min (12 k-points, 7 steps) on 32 vCPUs (AMD EPYC), summing to 18 min.", "VASP, rVV10 single point with band energies (20 atoms, 20 k-points, bands at 112 k-points): 9.1 min on 32 vCPUs (AMD EPYC).", "Together these used 16 vCPU-hours."]}}